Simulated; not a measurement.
{"formula": "PtCu2Zn", "space_group": "P4/mmm", "property": "relaxed structure and formation energy", "method": {"name": "r²SCAN", "program": "our DFT code", "known_error": "On alloys and other crystals with few anions or none in our tests, it missed measured formation enthalpies by 0.05 eV per atom and volumes by 1.5% on average. Its competing phases and elements may have used one too. Put on one zero, their energies agreed within 0.13 meV per atom in nine of ten, but about one magnetic run in fifty ended in another state."}, "notes": ["A learned potential took the relaxation's first steps, and DFT finished it. No distortion of lower symmetry was looked for, except any that an order of spins or orbitals brings, so the crystal may be unstable against one.", "The values with spin–orbit coupling rest on a further run, with no atom moved. All the others leave it out. In our tests on six compounds, our DFT code and VASP differed by 0.01 eV per atom on average in the coupling's effect on the formation energy.", "The hull is built from a list of measured and predicted phases of these elements, in the same method. Most of those were relaxed by a learned potential and then loosely by DFT, which in a few left the potential's cell as it was.", "In our tests the cohesive energies of 22 transition metals missed by 0.4 eV per atom on average, and a compound carries its elements' errors in proportion.", "The states at the Fermi level are averaged over about 0.1 eV.", "The formation energy is relative to fcc Pt, fcc Cu and hcp Zn.", "Our list of phases has no other structure of this formula, so none was compared."], "structure": {"cell": {"a": 3.691, "c": 3.78}, "sites": [["Pt", "1a", 0, 0, 0], ["Cu", "2e", 0, 0.5, 0.5], ["Zn", "1c", 0.5, 0.5, 0]], "relaxed_in": "r²SCAN", "before_relaxation": {"source": "a calculated one from the Open Quantum Materials Database", "space_group": "P4/mmm", "cell": {"a": 3.737, "c": 3.794}, "sites": [["Pt", "1a", 0, 0, 0], ["Cu", "2e", 0, 0.5, 0.5], ["Zn", "1c", 0.5, 0.5, 0]]}}, "values": {"formation_energy_eV_per_atom": -0.333, "energy_above_hull_meV_per_atom": 0, "cohesive_energy_eV_per_atom": 4.07, "band_gap_eV": 0.0, "states_at_fermi_level_per_eV_per_atom": 0.19, "unenhanced_sommerfeld_coefficient_mJ_per_K2_per_mol_of_atoms": 0.46, "density_g_per_cm3": 12.5, "volume_Å3_per_atom": 12.87, "magnetic_order": "none", "formation_energy_with_spin_orbit_eV_per_atom": -0.319, "band_gap_with_spin_orbit_eV": 0.0, "states_at_fermi_level_with_spin_orbit_per_eV_per_atom": 0.2, "dimensions_of_bonding": 3, "is_polar": false, "nearest_neighbours_Å": {"Cu–Cu": 2.61, "Pt–Zn": 2.61}, "neighbours": {"Pt": "4 Zn at 2.61 Å and 8 Cu at 2.64 Å [cuboctahedron]", "Cu": "4 Cu at 2.61 Å, 4 Pt at 2.64 Å and 4 Zn at 2.64 Å [cuboctahedron]", "Zn": "4 Pt at 2.61 Å and 8 Cu at 2.64 Å [cuboctahedron]"}, "shortest_distances_of_other_pairs_Å": {"Pt–Pt": 3.69, "Zn–Zn": 3.69}, "lowest_mixture_of_other_formulas": [{"formula": "PtZn", "space_group": "P4/mmm", "share_of_atoms": 0.5, "formation_energy_eV_per_atom": -0.632, "structure_is_from": "the Materials Project"}, {"formula": "Cu", "share_of_atoms": 0.5}], "energy_above_that_mixture_meV_per_atom": -17}, "notes_on_the_results": {"notes": ["The relaxed crystal is itself among the listed phases, one built by analogy.", "No lower state came from starting with parallel spins."]}, "run_times": {"relaxation_and_ground_state": ["The learned potential PET-MAD, first guess at the structure, which DFT may not use (4 atoms): 14 s on 4 vCPUs (Intel Xeon).", "Our DFT code, r²SCAN single point, 4 runs (4 atoms): from 6 s (180 k-points, spin-polarised) to 7 s (588 k-points, spin-polarised, light settings) on 4 vCPUs (AMD EPYC), summing to 26 s.", "Our DFT code, r²SCAN relaxation (4 atoms, 686 k-points, 6 steps): 10 s on 4 vCPUs (AMD EPYC).", "Our DFT code, r²SCAN relaxation (4 atoms, 3,888 k-points, 6 steps): 11 s on 16 vCPUs (AMD EPYC).", "Our DFT code, r²SCAN single point with band energies (4 atoms, 864 k-points, bands at 356 k-points): 14 s on 4 vCPUs (AMD EPYC).", "Our DFT code, r²SCAN single point with density of states (4 atoms, 2,662 k-points): 13 s on 4 vCPUs (AMD EPYC).", "Our DFT code, r²SCAN+SOC single point with density of states (4 atoms, 2,662 k-points): 20 s on 16 vCPUs (AMD EPYC).", "Together these used 13 vCPU-minutes."]}}